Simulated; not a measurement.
{"formula": "Cu3Au", "space_group": "Pm-3m", "property": "the elastic constants, and the bulk, shear and Young's moduli", "method": {"name": "small strains, starting from the crystal as relaxed in optB88-vdW", "program": "VASP 6.6.1", "run_in": "optB88-vdW", "as_run": ["VASP strained the relaxed crystal, in optB88-vdW."], "in_general": "The cell is strained slightly along each independent direction, its atoms are relaxed, and the elastic constants are read from the stresses, in the ground state's own method and magnetic order. The moduli are Hill's means for a dense polycrystal at 0 K. They say how a perfect crystal gives at first, and nothing of when it yields or breaks. Our DFT code, VASP or ABINIT gives the forces and stresses, and our own scripts fit the constants to them. Outside our DFT code they also relax the atoms, and they correct VASP's stress for its cutoff.", "caveats": ["It also exists as a random alloy. This is the ordered form, which has the same cubic axes."]}, "notes": ["VASP strained the relaxed crystal, in optB88-vdW."], "values": {"bulk_modulus_in_GPa": 141, "shear_modulus_in_GPa": 42, "Young's_modulus_in_GPa": 114}, "structure": {"cell": {"a": 3.783}, "sites": [["Cu", "3c", 0, 0.5, 0.5], ["Au", "1a", 0, 0, 0]], "relaxed_in": "optB88-vdW", "starting_structure": "a measured one from the Crystallography Open Database"}, "notes_on_the_results": {"notes": ["Elastic constants in GPa (atoms relaxed under strains of about 2%): C₁₁ = 174, C₁₂ = 124, C₄₄ = 59.0.", "A polycrystal, by Hill's mean: bulk modulus 141 GPa, shear modulus 41.8 GPa, Young's modulus 114 GPa, Poisson's ratio 0.36."]}, "run_times": {"this_calculation": ["The learned potential PET-OMat, finite-difference Hessian to precondition DFT's relaxation, 2 runs (4 atoms): 1 s each on 4 vCPUs (AMD EPYC).", "VASP, optB88-vdW relaxation in a fixed cell for the elastic constants, 2 runs (4 atoms, 20×20×20 k-mesh, 1 step): 4.9 to 6.8 min each on 16 vCPUs.", "Together these used 3.1 vCPU-hours."]}}